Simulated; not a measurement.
{"material": "amorphous SiO₂/largely crystalline HfO₂ with an oxide layer of 75% Ba and 25% Nb", "family": "dipole layers between amorphous silica and largely crystalline hafnia", "design": {"dopant": "Nb", "codopant": "Ba", "share": 75}, "added_cations_1e14_per_cm2": {"Ba": 5.44, "Nb": 1.81}, "method": "Learned potentials made this structure. NEP89 quenched the two films, and PET-MAD relaxed them, and then, with every mass set to 25 u, melted the middle of the stack at 5000 K, held it at 3200 K for 4.5 ps, cooled it to 1400 K in 9 ps and then to 100 K, and relaxed it. r²SCAN at 500 eV (PAW, Γ point, dipole correction) then relaxed it for up to 12 steps, towards 0.12 eV/Å. Atoms tagged 0 stayed where the potentials put them, and those tagged 2 moved as one body. The undoped stacks' and crystalline oxides' values were calculated beforehand in the DFT code, with the same PAW files. A threshold shift is the vacuum step of a blank, which is the same stack with a layer of HfO₂, less this stack's.", "check_against_measurements": "This method missed its check: for six elements, differences between mean shifts were 0.32 V off, where 0.25 was allowed and predicting no change gives 0.44. That supports a large change's direction, and not its size. The other quantities are unchecked. No measured shift was compared for Ba. No measured shift was compared for Nb.", "limits": "There is no silicon channel, gate metal or fixed charge, and the layer was put at the interface by hand. The potentials have no explicit long-range electrostatics. PET-MAD's energies favour large dipoles more than r²SCAN's do, so it probably exaggerates differences between layers. The slab's free faces can set its gap. The melt's height is fixed by an assumed volume for each oxide, which the added thickness mostly repeats.", "note": "This is one small glass. Its step scatters from glass to glass by 0.6 to 1.2 V, depending on the layer, so only the mean of many is a prediction. A state's shares are as the DFT code divides it among the atoms, and another division would give other shares.", "zero_of_the_shifts": "The blank only adds HfO₂ to HfO₂, which should shift nothing, yet its vacuum step lies 0.26 ± 0.05 V from that of the stack with no layer, for an unknown cause. So the zero of these shifts is unsure by about that much, and those from the blank were mostly more negative than the measured ones.", "threshold_shift_of_all_cells_V": {"mean": -1.18, "standard_error": 0.075, "cells": 127, "mean_from_the_stack_with_no_layer": -0.92}, "r2SCAN": {"vacuum_step_hafnia_less_silica_eV": -0.209, "slab_gap_eV": 3.913, "highest_filled_state_shares": {"Si": 0.02, "O": 0.95, "Hf": 0.0, "Ba": 0.02, "Nb": 0.0}, "lowest_empty_state_shares": {"Si": 0.01, "O": 0.38, "Hf": 0.07, "Ba": 0.02, "Nb": 0.52}, "threshold_shift_V": -1.032, "largest_force_left_eV_per_angstrom": 0.09, "dopants": {"Ba": {"effective_coordination_number": 5.39, "oxygen_bond_angstrom": 2.704, "share_of_its_oxygens_on_Si": 0.58, "share_of_its_oxygens_on_Hf": 0.29}, "Nb": {"effective_coordination_number": 4.4, "oxygen_bond_angstrom": 1.918, "share_of_its_oxygens_on_Si": 0.09, "share_of_its_oxygens_on_Hf": 0.64}}, "Si_O_Si_bridges": 44, "oxygens_on_one_Si": 8, "O_O_bonds": 0}, "structure_from_the_learned_potentials": {"cell_angstrom": [10.5, 10.5, 30.0], "elements": "Si Si O O O O Si Si O Si Si Si O O Si O O O O O Si Si Si O Si Si O O Si Si O Si O O O O O Si Si O O O O O O O O O O O Si O Si O O O Si O O O Si O O O O O O O O Si Si O O O O O Hf Hf Hf O O O Hf O O O O O Hf O Hf O Hf O O O O Hf O O Hf O Hf Hf Hf O O Hf Hf O Hf O O O O O Hf O O O O O Hf Hf Hf O Hf O Hf O O O O O O Hf O O O O O Hf O Hf Ba Ba O O O Ba O O Ba Ba O Nb O Nb O Ba O O O", "tags": "1110111010001000001010101001111100010000111001100100101001011110011001011121111112121222212121211222122211121122221211122121211222111122222211211111111111111111111", "positions_angstrom": [[3.422, 1.071, 12.113], [8.25, 0.916, 9.383], [1.74, 5.683, 9.706], [2.651, 1.291, 7.37], [3.75, 8.467, 13.548], [4.233, 0.531, 13.425], [4.702, 7.816, 12.302], [8.625, 1.405, 6.26], [0.08, 9.119, 12.155], [2.862, 2.906, 7.3], [1.826, 6.92, 8.653], [10.411, 3.842, 6.211], [5.158, 6.346, 12.752], [6.499, 3.457, 7.534], [7.624, 4.631, 7.578], [4.256, 3.054, 6.379], [7.015, 5.874, 6.754], [8.949, 10.359, 5.838], [5.872, 8.929, 12.622], [7.37, 8.236, 5.712], [9.657, 10.427, 11.932], [3.783, 0.12, 7.408], [2.394, 4.22, 10.038], [3.461, 9.398, 6.376], [4.961, 9.617, 13.828], [7.291, 8.768, 8.918], [8.755, 1.414, 7.904], [8.615, 3.669, 14.322], [9.287, 4.494, 13.135], [7.611, 3.892, 10.416], [10.391, 1.409, 12.177], [4.578, 5.271, 13.933], [2.096, 7.242, 5.507], [6.136, 8.044, 8.028], [7.091, 1.838, 5.774], [3.095, 5.62, 14.31], [9.135, 4.276, 7.123], [0.604, 6.722, 5.994], [6.324, 7.329, 6.565], [3.176, 3.6, 8.759], [5.689, 9.774, 15.206], [4.44, 2.018, 11.282], [7.844, 2.328, 10.094], [7.843, 4.937, 9.142], [9.776, 2.42, 5.629], [7.503, 7.963, 10.251], [1.757, 8.31, 9.548], [1.421, 3.504, 6.794], [3.222, 7.095, 7.83], [8.594, 4.396, 11.607], [3.409, 7.758, 6.352], [8.639, 8.682, 7.959], [4.763, 3.583, 11.634], [4.869, 7.239, 5.843], [3.982, 8.036, 10.864], [10.0, 7.893, 5.729], [8.78, 8.806, 6.311], [2.815, 10.354, 11.219], [7.026, 10.352, 9.166], [6.073, 4.053, 10.86], [0.897, 2.626, 12.102], [4.87, 3.797, 13.232], [1.278, 3.182, 10.594], [5.224, 0.85, 7.183], [3.758, 9.966, 8.868], [9.445, 6.083, 13.419], [3.507, 4.496, 11.158], [0.204, 5.249, 5.374], [0.657, 6.54, 7.612], [3.073, 9.182, 10.108], [5.748, 2.313, 6.662], [9.328, 0.121, 10.291], [8.395, 10.413, 12.9], [6.169, 2.634, 20.879], [7.884, 2.537, 24.621], [3.03, 0.822, 18.872], [7.418, 6.164, 19.102], [4.746, 4.335, 20.486], [4.765, 7.813, 20.486], [8.537, 4.28, 18.988], [3.642, 9.56, 20.639], [2.634, 6.041, 24.614], [9.994, 7.876, 20.523], [10.326, 2.54, 24.564], [1.425, 2.543, 17.256], [7.886, 6.035, 24.616], [2.628, 9.54, 24.618], [10.28, 7.792, 22.607], [9.031, 7.789, 24.193], [3.323, 7.724, 18.955], [6.444, 9.536, 23.093], [0.875, 2.421, 20.681], [9.032, 0.786, 24.196], [0.89, 6.09, 21.03], [7.557, 4.283, 22.804], [5.977, 4.396, 18.791], [10.283, 7.076, 16.312], [3.778, 0.788, 24.194], [5.03, 0.787, 22.609], [7.559, 0.784, 22.807], [2.11, 2.793, 19.049], [5.03, 7.786, 22.607], [3.778, 7.79, 24.191], [3.78, 4.289, 24.195], [9.983, 0.728, 20.428], [5.982, 0.76, 18.98], [0.967, 9.498, 20.975], [1.194, 6.042, 23.087], [7.338, 9.626, 19.371], [6.175, 6.009, 20.851], [6.444, 6.036, 23.092], [7.558, 7.788, 22.805], [5.03, 4.287, 22.61], [10.281, 0.788, 22.608], [0.796, 7.665, 18.972], [10.327, 6.041, 24.561], [2.171, 6.096, 19.47], [7.346, 5.872, 17.112], [3.65, 2.607, 20.614], [2.308, 7.792, 22.799], [2.309, 0.791, 22.802], [6.139, 9.55, 20.985], [6.443, 2.534, 23.094], [7.412, 2.516, 19.243], [1.192, 9.541, 23.088], [8.874, 2.518, 20.711], [4.624, 0.838, 20.457], [10.322, 9.541, 24.563], [1.195, 2.54, 23.09], [2.633, 2.54, 24.619], [9.083, 9.57, 16.239], [8.797, 9.553, 20.828], [8.729, 8.072, 18.72], [8.892, 6.166, 20.573], [5.069, 9.536, 24.561], [9.031, 4.285, 24.191], [5.075, 2.536, 24.567], [5.077, 6.04, 24.567], [7.879, 9.537, 24.626], [2.309, 4.29, 22.804], [3.632, 6.067, 20.882], [9.921, 4.314, 20.5], [10.281, 4.286, 22.605], [2.125, 9.478, 19.164], [1.304, 7.366, 14.082], [7.818, 1.108, 14.877], [0.273, 10.33, 18.787], [2.282, 2.028, 12.759], [7.376, 2.903, 17.009], [9.974, 4.29, 16.614], [4.625, 3.194, 16.589], [5.701, 5.331, 15.14], [7.638, 7.457, 14.981], [3.09, 1.1, 16.094], [8.471, 0.815, 18.938], [6.077, 4.226, 16.767], [1.606, 9.253, 16.943], [10.305, 8.674, 17.249], [0.762, 4.536, 19.01], [9.597, 7.125, 10.819], [0.34, 3.91, 12.914], [6.182, 7.891, 19.008], [3.296, 4.474, 18.934]]}, "structure_after_r2SCAN": {"cell_angstrom": [10.5, 10.5, 30.0], "elements": "Si Si O O O O Si Si O Si Si Si O O Si O O O O O Si Si Si O Si Si O O Si Si O Si O O O O O Si Si O O O O O O O O O O O Si O Si O O O Si O O O Si O O O O O O O O Si Si O O O O O Hf Hf Hf O O O Hf O O O O O Hf O Hf O Hf O O O O Hf O O Hf O Hf Hf Hf O O Hf Hf O Hf O O O O O Hf O O O O O Hf Hf Hf O Hf O Hf O O O O O O Hf O O O O O Hf O Hf Ba Ba O O O Ba O O Ba Ba O Nb O Nb O Ba O O O", "tags": "1110111010001000001010101001111100010000111001100100101001011110011001011121111112121222212121211222122211121122221211122121211222111122222211211111111111111111111", "positions_angstrom": [[3.397, 1.128, 12.052], [8.235, 0.934, 9.388], [1.741, 5.693, 9.704], [2.651, 1.291, 7.37], [3.83, 8.538, 13.512], [4.215, 0.592, 13.346], [4.713, 7.908, 12.21], [8.625, 1.405, 6.26], [-0.018, 9.207, 12.227], [2.862, 2.906, 7.3], [1.826, 6.92, 8.653], [10.411, 3.842, 6.211], [5.068, 6.386, 12.472], [6.499, 3.457, 7.534], [7.624, 4.631, 7.578], [4.256, 3.054, 6.379], [7.015, 5.874, 6.754], [8.949, 10.359, 5.838], [5.88, 9.027, 12.496], [7.37, 8.236, 5.712], [9.575, 10.521, 11.979], [3.783, 0.12, 7.408], [2.394, 4.228, 10.026], [3.461, 9.398, 6.376], [5.007, 9.718, 13.75], [7.291, 8.768, 8.918], [8.755, 1.414, 7.904], [8.633, 3.927, 14.207], [9.386, 4.664, 13.029], [7.64, 3.921, 10.421], [10.339, 1.492, 12.181], [4.569, 5.454, 13.782], [2.096, 7.242, 5.507], [6.136, 8.044, 8.028], [7.091, 1.838, 5.774], [3.082, 5.744, 14.189], [9.135, 4.276, 7.123], [0.604, 6.722, 5.994], [6.324, 7.329, 6.565], [3.176, 3.6, 8.759], [5.846, 9.937, 15.047], [4.431, 2.077, 11.248], [7.841, 2.351, 10.094], [7.843, 4.937, 9.142], [9.776, 2.42, 5.629], [7.496, 7.977, 10.258], [1.706, 8.336, 9.515], [1.421, 3.504, 6.794], [3.222, 7.095, 7.83], [8.695, 4.477, 11.517], [3.409, 7.758, 6.352], [8.639, 8.682, 7.959], [4.773, 3.634, 11.633], [4.869, 7.239, 5.843], [3.916, 8.123, 10.821], [10.0, 7.893, 5.729], [8.78, 8.806, 6.311], [2.728, 10.441, 11.161], [7.026, 10.352, 9.166], [6.12, 4.076, 10.91], [0.879, 2.675, 12.066], [4.856, 3.89, 13.23], [1.268, 3.184, 10.546], [5.224, 0.85, 7.183], [3.758, 9.966, 8.868], [9.629, 6.246, 13.256], [3.515, 4.517, 11.123], [0.204, 5.249, 5.374], [0.657, 6.54, 7.612], [3.004, 9.24, 10.082], [5.748, 2.313, 6.662], [9.299, 0.153, 10.32], [8.302, 10.549, 12.934], [6.113, 3.436, 20.6], [7.832, 3.366, 24.311], [3.009, 1.642, 18.552], [7.384, 6.968, 18.794], [4.7, 5.155, 20.195], [4.738, 8.633, 20.175], [8.508, 5.074, 18.721], [3.61, 10.381, 20.332], [2.583, 6.87, 24.305], [9.97, 8.685, 20.214], [10.274, 3.368, 24.254], [1.33, 3.323, 16.979], [7.834, 6.864, 24.306], [2.576, 10.369, 24.308], [10.228, 8.621, 22.297], [8.979, 8.617, 23.884], [3.308, 8.546, 18.643], [6.392, 10.365, 22.784], [0.846, 3.235, 20.354], [8.98, 1.614, 23.886], [0.854, 6.916, 20.715], [7.505, 5.112, 22.494], [5.958, 5.173, 18.542], [10.269, 7.849, 16.051], [3.726, 1.616, 23.884], [4.978, 1.615, 22.299], [7.507, 1.613, 22.498], [2.097, 3.618, 18.741], [4.979, 8.614, 22.297], [3.726, 8.618, 23.881], [3.729, 5.117, 23.885], [9.963, 1.526, 20.124], [5.971, 1.565, 18.691], [0.937, 10.329, 20.659], [1.143, 6.87, 22.778], [7.325, 10.424, 19.082], [6.132, 6.832, 20.546], [6.392, 6.864, 22.783], [7.506, 8.617, 22.496], [4.978, 5.116, 22.301], [10.23, 1.616, 22.298], [0.784, 8.477, 18.664], [10.275, 6.869, 24.251], [2.151, 6.916, 19.161], [7.305, 6.588, 16.819], [3.603, 3.428, 20.305], [2.256, 8.621, 22.49], [2.258, 1.62, 22.492], [6.099, 10.366, 20.674], [6.392, 3.362, 22.784], [7.394, 3.298, 19.003], [1.14, 10.37, 22.778], [8.848, 3.318, 20.444], [4.591, 1.658, 20.146], [10.27, 10.37, 24.253], [1.143, 3.369, 22.78], [2.581, 3.369, 24.31], [9.07, 10.354, 15.978], [8.768, 10.358, 20.534], [8.72, 8.886, 18.416], [8.86, 6.984, 20.254], [5.017, 10.365, 24.251], [8.98, 5.114, 23.881], [5.023, 3.365, 24.258], [5.025, 6.869, 24.257], [7.828, 10.366, 24.316], [2.257, 5.119, 22.494], [3.588, 6.892, 20.579], [9.9, 5.129, 20.197], [10.229, 5.115, 22.295], [2.124, 10.299, 18.851], [1.388, 7.646, 14.017], [7.592, 1.629, 14.764], [0.241, 11.101, 18.465], [2.263, 2.078, 12.73], [7.376, 3.592, 16.8], [9.864, 4.977, 16.39], [4.615, 3.836, 16.421], [5.771, 5.775, 14.838], [7.902, 8.173, 14.595], [2.904, 1.958, 15.708], [8.46, 1.611, 18.657], [6.064, 4.892, 16.557], [1.614, 10.049, 16.628], [10.319, 9.485, 16.97], [0.743, 5.35, 18.708], [9.657, 7.221, 10.731], [0.401, 3.983, 12.87], [6.164, 8.696, 18.709], [3.281, 5.302, 18.613]]}, "run_times": ["melt and quench of 2 cells with the learned potential PET-MAD, 64 runs (163 atoms): 2,901 to 10,385 s each on 4 vCPUs (AMD EPYC, Intel Xeon).", "r²SCAN relaxation, 127 runs (163 atoms): 127 to 1,508 s each on 16 vCPUs (AMD EPYC, Intel Xeon).", "HSE06 single point, 4 runs (163 atoms): 476 to 915 s each on 16 vCPUs (AMD EPYC, Intel Xeon)."]}